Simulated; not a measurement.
{"formula": "LiTlSrBr4", "space_group": "P2_1/m", "property": "Bader charges", "method": {"name": "r²SCAN+rVV10, with Bader's analysis of the density", "program": "our DFT code", "known_error": "In our tests on over 100 crystals, our DFT code's and VASP's mean charges of an element differed by 0.01 e in the median, and by about 0.3 e at most, in perchlorates, where our DFT code's match a calculation with all the electrons."}, "notes": ["A Bader charge is not an oxidation state: in a salt it's usually smaller, and in an alloy it also counts how the atoms share the space.", "Our own script averages the atoms' charges, and gives any maximum of the density on a bond between two like atoms of a non-metal or metalloid to those atoms.", "The values leave out spin–orbit coupling.", "The remaining notes are on the crystal's structure and ground state.", "Without spin–orbit coupling, the gap in r²SCAN+rVV10 of a halide of Tl or Pb is typically about 10% too narrow.", "With spin–orbit coupling a gap in r²SCAN+rVV10 is usually too narrow, so it needn't be nearer the real one than the gap without."], "structure": {"cell": {"a": 7.087, "b": 7.166, "c": 8.918, "beta": 108.9}, "sites": [["Li", "2e", 0.2226, 0.25, 0.3033], ["Tl", "2e", 0.7454, 0.25, 0.9395], ["Sr", "2e", 0.7703, 0.25, 0.4429], ["Br", "2e", 0.4249, 0.25, 0.1281], ["Br", "2e", 0.4328, 0.25, 0.5858], ["Br", "4f", 0.0158, 0.0066, 0.7296]], "relaxed_in": "r²SCAN+rVV10", "starting_structure": "a calculated one from the Alexandria database"}, "values": {"mean_charges_e": {"Li": 0.88, "Tl": 0.72, "Sr": 1.6, "Br": -0.8}, "mean_basin_volumes_Å3": {"Li": 3.5, "Tl": 32.6, "Sr": 19.7, "Br": 39.6}}, "ground_state": {"method": "r²SCAN+rVV10", "program": "our DFT code", "energy_above_hull_meV_per_atom": 48, "magnetic_order": "none"}, "run_times": {"this_property": ["Our DFT code, r²SCAN+rVV10 single point with Bader charges (14 atoms, 96 k-points): 20 s on 16 vCPUs (Intel Xeon)."]}}